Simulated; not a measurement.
{"formula": "SrCaZnSbAs", "space_group": "Cmc2_1", "property": "piezoelectric response", "method": {"name": "r²SCAN+rVV10, from the Berry phases and stresses of strained cells, the Born charges and the vibrations at Γ, at 0 K, with the response to a field in r²SCAN", "program": "dft", "known_error": "In our tests of r²SCAN on three crystals like wurtzite, d₃₃ was 2 to 20% from the measured one, and a soft crystal's coefficients, or those whose electrons' and atoms' parts largely cancel, can be much further off."}, "notes": ["The coefficients are the independent ones of one domain, in Voigt's notation, with x along a and y in the plane of a and b. e is for a held strain, and d for a free crystal. Both change sign in the inverted crystal.", "The values leave out spin–orbit coupling.", "The remaining notes are on the crystal's structure and ground state.", "Without spin–orbit coupling, a narrow gap in r²SCAN+rVV10 of a compound of Sb, Te, Hg or Tl can be too wide as well as too narrow.", "With spin–orbit coupling a gap in r²SCAN+rVV10 is usually too narrow, so it needn't be nearer the real one than the gap without."], "structure": {"cell": {"a": 4.406, "b": 17.424, "c": 6.981}, "sites": [["Sr", "4a", 0, 0.1928, 0], ["Ca", "4a", 0, 0.0167, 0.2731], ["Zn", "4a", 0, 0.4113, 0.1219], ["Sb", "4a", 0, 0.165, 0.516], ["As", "4a", 0, 0.4427, 0.4902]], "relaxed_in": "r²SCAN+rVV10", "starting_structure": "a calculated one from the Open Quantum Materials Database"}, "values": {"largest_longitudinal_e_C_per_m2": 0.51, "largest_longitudinal_d_pC_per_N": 7.6, "largest_shear_d_pC_per_N": 13.3, "size_of_hydrostatic_d_pC_per_N": 0.6, "largest_longitudinal_g_mV_m_per_N": 47.7, "largest_thickness_coupling_k2_percent": 2.0, "largest_shear_thickness_coupling_k2_percent": 3.6, "largest_clamped_film_e31f_C_per_m2": 0.55, "largest_harvesting_figure_GPa": 1.9, "e_C_per_m2": {"e15": 0.15, "e24": 0.31, "e31": 0.16, "e32": 0.43, "e33": -0.51}, "d_pC_per_N": {"d15": 4.7, "d24": 11.4, "d31": 0.6, "d32": 6.3, "d33": -7.6}, "elastic_constants_GPa": {"C11": 112, "C12": 37.7, "C13": 19.8, "C22": 87.9, "C23": 19.9, "C33": 85.2, "C44": 27.2, "C55": 32.3, "C66": 41.7}}, "ground_state": {"method": "r²SCAN+rVV10", "program": "dft", "energy_above_hull_meV_per_atom": 0, "magnetic_order": "none"}, "notes_on_the_results": {"notes": ["The longitudinal e is largest in size along c, at −0.51 C/m². Of that, −0.25 comes from the electrons with the atoms held, and −0.26 from the atoms' shifts, which follow the vibration at 91 cm⁻¹ (42% Sb, 27% Sr, 12% Zn and 12% Ca, by kinetic energy).", "A plate's most nearly longitudinal thickness vibration has a coupling k² of up to 2.0%, with the plate's normal along c. Along it, the static permittivity with the cell held is 17.2, and the stiffness against stretching is 85 GPa. A shear thickness vibration's k² is up to 3.6%, with the normal along (x, y, z) = (0.00, 0.52, 0.85). Its motion is along (x, y, z) = (0.00, 0.88, −0.48), with an e of 0.43 C/m² in size and a stiffness at zero field of 31.9 GPa. The static permittivity along that normal is 17.2.", "In a film that its substrate holds in the plane, the transverse coefficient e₃₁,f, which is the charge on its faces for a stretch in the plane, is up to 0.55 C/m² in size, with the film's normal along c. With that normal, e₃₁,f is +0.55 C/m² for a stretch along (x, y, z) = (0.00, 1.00, 0.00), against +0.28 for one across that. Of the +0.55, +0.15 comes from the electrons with the atoms held, and +0.40 from the atoms' shifts. The harvesting figure e₃₁,f²/ε is up to 1.9 GPa, with the normal along c, where the film's relative permittivity is 17.6.", "In size, the largest longitudinal d is 7.6 pC/N, along c. The largest voltage coefficient g of a plate with electrodes on its faces, which is d over the free crystal's permittivity, both along its normal, is 47.7 mV m/N, along c. The largest shear coefficient of any cut is 13.3 pC/N in size, with the field along (x, y, z) = (0.00, 0.51, 0.86), and the shear in a plane that contains the field. The hydrostatic coefficient, which is the polarisation that an equal pressure on all sides gives, is 0.6 pC/N in size. For a field along the polar axis, in whichever sense gives the larger result, the least of the three principal strain coefficients is −6.3 pC/N."]}, "run_times": {"this_property": ["r²SCAN+rVV10 finite-difference Γ-point phonons with their ground state (10 atoms, 120 k-points): 2.1 min on 16 vCPUs (AMD EPYC).", "r²SCAN DFPT permittivity and Born charges with their ground state (10 atoms, 120 k-points, 420-point k-mesh for the density and further k-points of its own for the field's response): 81 s on 16 vCPUs (AMD EPYC).", "r²SCAN+rVV10 single point with Berry-phase polarisation, 7 runs (10 atoms, 320 k-points): 17 to 23 s each on 16 vCPUs (AMD EPYC), summing to 2.3 min.", "Together these used 93 vCPU-minutes."]}}